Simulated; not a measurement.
{"title": "Diffusion of Cu through MoSi₂, by Si vacancies", "series": ["Cu in silicides, on a non-metal's site", "Guests in MoSi₂, on the Si site"], "method": "Plane-wave PAW DFT in our DFT code, in a neutral periodic cell of the ideal crystal, of fixed size, at 0 K, with no zero-point energy or spin–orbit coupling. The learned potential PET-OMat-S 1.0 proposed starting structures, and gives none of the values. r²SCAN relaxed them with quicker settings: a 2×2×2 k-mesh, a smearing of 0.2 eV, coarser grids, larger cores for a host's late metals, and plane waves that fade out around 390 eV. r²SCAN's energies are single points at those structures, on a 5×5×5 mesh (interpolated from a coarser one) with that cutoff at 450 eV and a search for lower electronic and magnetic states, and are extrapolated from a smearing of 0.1 eV to none. PBEsol, RPBE and optB86b-vdW gave single points on the coarse mesh, with spin only where r²SCAN has moments and with those structures stretched to each one's own lattice, and take r²SCAN's correction for the mesh.", "search": "The potential found 16 forms and tried 42 paths between them. r²SCAN then made 10 relaxations, screened the saddles that could matter by single points, and made 3 climbing-image elastic bands, from bent starts. No saddle's vibrations were calculated. The search allows one vacancy, within 4.7 Å of the guest, and at most one host atom on a wrong site, so it leaves out clusters of vacancies. This is diffusion through the perfect lattice, while in a real film grain boundaries are often much faster.", "definitions": "The migration barrier is the highest saddle of the lowest path found on which the guest can travel without end, over the defect's lowest form. The pair has to travel as a whole, so the vacancy must also get round the guest, or leave it and come back. A binding energy is positive where the two attract. The activation energies are the highest saddle over the lone guest on its site, with and without the cost of making the vacancy, and hold at low temperature while few guests are paired. But where a vacancy costs less than the binding energy, most guests on these sites are paired in equilibrium, so the one with equilibrium vacancies counts from the pair, and equals the migration barrier. Clusters aren't allowed for. A guest that prefers another sort of site has to pay that difference too. A removed host atom goes to a reservoir at either of two limits. Each is where the host meets that pure element (body-centred cubic Mo; diamond-cubic Si) or, if that comes first, where the other element's vacancies cost nothing. Each method has its own limits, which are named as in r²SCAN. These are outer bounds, which ignore antisites, the host's other compounds and any that the guest would form. A relaxation volume is by how much the defect would swell the crystal at a fixed shape (which the bulk modulus also assumes), and directions are on the conventional cell's three axes.", "known_errors": "Against measurements, the main method's activation energies with equilibrium vacancies, taken at a pure element's chemical potential or midway between the two and not at these records' narrower limits, were 51% off on average (2.25 eV, and at worst 101% too high, for Mo in MoSi₂) for 10 cases in TiC, ZrC, NbC, NiAl, MoSi₂, TiSi₂, CoSi₂ and TiN, and 9 were too high. That misses our mark for the values. The other functionals erred alike. The cell's size and the search's limits explain a part. The rest, which wasn't tested, is probably that real samples are off stoichiometry, and diffuse by clusters of defects or along boundaries. So diffusion in a real film may be many decades faster. The barrier wasn't checked apart from the other terms. In tests, a final mesh 1.6 times as dense moved 9 barriers by 0.01 eV on average (0.4% of their size, and 0.03 eV at most), and 21 vacancies' formation energies by 0.03 eV on average (1.4% of their size, and 0.13 eV at most). Cells of twice the size moved 14 barriers by 0.09 eV on average (3.0% of their size, and 0.39 eV at most), and 12 vacancies' formation energies by 0.07 eV on average (2.3% of their size, and 0.29 eV at most). VASP in our DFT code's place moved 7 barriers by 0.01 eV on average (0.3% of their size, and 0.02 eV at most), and 4 vacancies' formation energies by 0.01 eV on average (0.3% of their size, and 0.02 eV at most). The search can miss a lower path or form. Of 53 routes that a test searched again, twice as hard and with other potentials, 4 ended with a saddle or a resting form over 0.1 eV lower, and 2 with one that much higher, by up to 23% of the barrier. Binding energies are less sure in proportion. The denser mesh moved 7 of them by 0.03 eV on average (9% of their size, and 0.06 eV at most), and the larger cells moved 10 by 0.04 eV (10%, and 0.14 eV at most).", "doubts": ["Some of these results are doubtful; see the notes after them."], "host": {"name": "MoSi₂", "structure": "tetragonal MoSi₂ type", "space_group": "I4/mmm (139)", "r²SCAN lattice constants, Å": [3.202, 3.202, 7.819], "r²SCAN bulk modulus, GPa": 219, "supercell": "192 sites, at least 15.01 Å from their images", "formation energy, eV per atom": {"r²SCAN": -0.47, "PBEsol": -0.6, "RPBE": -0.46, "optB86b-vdW": -0.46}, "r²SCAN mean Bader charges, e": {"Mo": 0.15, "Si": -0.08}, "r²SCAN chemical potentials, in eV from the pure elements'": {"Mo-rich": {"Si": -0.71}, "Si-rich": {"Mo": -1.41}}}, "values": {"migration barrier, eV": {"r²SCAN": 0.37, "PBEsol": 0.37, "RPBE": 0.31, "optB86b-vdW": 0.32}, "binding energy of the lowest pair, eV": {"r²SCAN": -0.67, "PBEsol": -0.64, "RPBE": -0.59, "optB86b-vdW": -0.63}, "activation energy at a fixed concentration of vacancies, eV": {"r²SCAN": 1.04, "PBEsol": 1.0, "RPBE": 0.89, "optB86b-vdW": 0.96}, "r²SCAN binding energy of a pair 4.53 Å apart, eV": -0.73, "the path's highest hop that moves the guest": {"in which": "the guest moves 2.47 Å", "its top over the lowest pair, eV": {"r²SCAN": 0.36, "PBEsol": 0.37, "RPBE": 0.31, "optB86b-vdW": 0.32}}, "directions": "That barrier is for travel within the (0 0 1) plane or any equivalent. A vacancy that goes further than 4.7 Å from the guest wasn't tried, and might open more directions at that barrier.", "migration barrier in all three dimensions (an upper bound), eV": {"r²SCAN": 1.91, "PBEsol": 1.81, "RPBE": 1.69, "optB86b-vdW": 1.63}, "agreement": "r²SCAN, PBEsol, RPBE and optB86b-vdW put the migration barrier from 0.31 to 0.37 eV, a spread of 16% of r²SCAN's value."}, "rates": {"about": "Each is log₁₀ of a rate in s⁻¹, as ν exp(−E/kT) with that functional's energy. ν is 3.2 THz, the frequency in a sine-shaped well of the limiting hop's r²SCAN height, length and mass. That leaves out the entropy and the number of equivalent hops, which can add two or more decades, and an error of 0.1 eV is 0.75 decades at 400 °C.", "one pair's passages over the highest saddle": {"100 °C": {"r²SCAN": 7.5, "PBEsol": 7.5, "RPBE": 8.4, "optB86b-vdW": 8.1}, "400 °C": {"r²SCAN": 9.7, "PBEsol": 9.8, "RPBE": 10.2, "optB86b-vdW": 10.1}, "800 °C": {"r²SCAN": 10.8, "PBEsol": 10.8, "RPBE": 11.1, "optB86b-vdW": 11.0}}}, "the lowest form, in r²SCAN": {"form": "The guest is on a site of Si, 0.1 Å from its centre. Empty site: Si (2.5 Å from the guest).", "guest's nearest atoms' distances, Å": {"Si": [2.44, 2.44, 2.53, 2.58, 3.1, 3.1], "Mo": [2.66, 2.68, 2.7, 2.7]}, "guest's Bader charge, e": -0.13, "guest's Bader volume, Å³": 12.1, "guest's moment, μB": 0.0, "relaxation volume, Å³": -0.9, "atoms around the guest (x y z from it, Å)": "Si -1.49 -1.48 1.23; Si 1.49 1.49 1.23; Si 1.57 -1.57 1.22; Si 0.04 -0.04 -2.58; Mo 0.08 -0.07 2.66; Mo -1.59 1.59 -1.46; Mo -1.60 -1.66 -1.41; Mo 1.66 1.60 -1.41; Mo 1.67 -1.67 -1.40; Si -3.10 0.03 -0.07; Si -0.03 3.10 -0.07; Si 0.02 -3.18 -0.08; Si 3.18 -0.02 -0.08"}, "the highest saddle, in r²SCAN": {"on a hop in which": "an atom of Si moves 2.33 Å", "that atom's nearest atoms' distances, Å": {"Mo": [2.38, 2.42, 2.91], "Cu": [2.38], "Si": [2.39, 2.77, 2.82]}, "guest's nearest atoms' distances, Å": {"Si": [2.38, 2.45, 2.52, 2.55, 2.62, 3.07], "Mo": [2.67, 2.68, 2.7, 2.71, 2.73]}, "guest's Bader charge, e": -0.19, "guest's Bader volume, Å³": 11.5, "guest's moment, μB": 0.0, "relaxation volume, Å³": 1.2, "atoms around the guest (x y z from it, Å)": "Si -2.28 0.46 0.50; Si 1.46 1.51 1.27; Si 1.53 -1.56 1.25; Si -0.01 -0.02 -2.55; Si -1.56 -1.66 1.30; Mo 0.01 -0.06 2.67; Mo 1.65 1.61 -1.38; Mo -1.63 -1.67 -1.36; Mo 1.64 -1.67 -1.36; Mo -1.62 1.65 -1.46; Si -0.06 3.07 -0.02; Si 3.15 -0.02 -0.05; Si 0.00 -3.20 -0.05"}, "path": {"about": "Energies here are r²SCAN's with the quicker settings, over form A, which is the lowest with the final ones. These hops can be repeated without end, and each round advances the guest by 1.6 Å along [0 1 0] on average.", "forms": {"A": {"energy, eV": 0.0, "form": "The guest is on a site of Si, 0.1 Å from its centre. Empty site: Si (2.5 Å from the guest)."}, "B": {"energy, eV": 0.16, "form": "The guest is on a site of Si, 0.08 Å from its centre. Empty site: Si (3.1 Å from the guest)."}}, "hops": [{"from": "A", "to": "B", "in which": "an atom of Si moves 2.33 Å", "top, eV": 0.32}, {"from": "B", "to": "A", "in which": "an atom of Si moves 2.33 Å", "top, eV": 0.32}, {"from": "A", "to": "A", "in which": "the guest moves 2.47 Å", "top, eV": 0.32}]}, "notes_on_the_results": {"doubts": ["With the quicker settings r²SCAN also found a structure 0.12 eV under the lowest pair, in which the defect has come apart or disordered the host. It isn't counted.", "In r²SCAN the guest and a vacancy on the Si sites still repel by 0.73 eV when 4.53 Å apart. If that comes from the cell's size, that site's solution, binding and activation energies are off by up to as much."]}, "run_times": ["r²SCAN relaxation of the perfect supercell, in our DFT code (192 atoms): 129 s on 16 vCPUs (AMD EPYC).", "r²SCAN single points at the full cutoff, on the fine mesh with a search for lower electronic states, and on the coarse mesh, in our DFT code, 8 runs (191 to 192 atoms): 674 to 1,296 s each on 32 vCPUs (AMD EPYC).", "single points in PBEsol, RPBE, optB86b-vdW, in our DFT code, 4 runs (191 to 192 atoms): 216 to 1,965 s each on 8 vCPUs (AMD EPYC).", "relaxations of a reference crystal or molecule in each functional, in our DFT code, 8 runs (1 to 8 atoms): 5 to 59 s each on 8 vCPUs (AMD EPYC).", "a search for forms and paths with the learned potential PET-OMat-S 1.0, which only proposes structures (191 atoms): 869 s on 8 vCPUs (AMD EPYC).", "a stretch of the search for the lowest path, which is many r²SCAN relaxations and elastic bands, in our DFT code, 2 runs (191 atoms): 674 to 2,982 s each on 16 vCPUs (AMD EPYC).", "r²SCAN single points at the full cutoff, on the fine mesh with a search for lower electronic states, and on the coarse mesh, in our DFT code, 3 runs (191 atoms): 57 to 66 s each on one H100.", "a search for single sites' forms with the learned potential PET-OMat-S 1.0, which only proposes structures, 2 runs (191 to 192 atoms): 103 to 585 s each on 4 vCPUs (AMD EPYC).", "r²SCAN relaxations of one site, in our DFT code, 2 runs (191 to 192 atoms): 119 to 144 s each on 8 vCPUs (AMD EPYC)."]}